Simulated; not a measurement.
{"step": "CH2NH2* → CH2NH* + H*", "face": "HfN(100)", "about": "Part of a network of reactions for the thermal atomic layer deposition of HfN on itself. The slab was cut from the crystal at rev-vdW-DF2's lattice (a = 4.529 Å), and is 6.9 Å thick, with its lowest 50% of atoms held and Hf and N outermost. In rev-vdW-DF2 it had the lowest surface energy of 6 endings with the film's own formula, of 6 low-index faces that aren't polar, each in its smallest cell. In rev-vdW-DF2's tests of this slab with Cl, CO and an adatom, a finer k-mesh than the energies' moved an energy of adsorption by up to 0.02 eV (1.1%), a wider cell (where the site was the same) by 0.01 eV (0.6%), and more held layers by 0.07 eV (3.0%), where the percentages are of those energies' mean size. Its low work function can bring the program's warning of density in the vacuum, but 7.5 Å more vacuum moved the energies of NH₃, NH₂ and Br by at most 0.001 eV (0.1% of their binding). Vibrations are taken on a rigid slab, so by the reduced mass the stretch of a bond to one of its N, other than H's, can be a quarter or more too low.", "method": "Plane-wave PAW DFT in our DFT code. rev-vdW-DF2 made the structures and vibrations, from starts that learned potentials proposed, and r²SCAN+rVV10, optB88-vdW and RPBE are single points on those structures. optB88-vdW is close kin to rev-vdW-DF2, so their agreement shows little, and RPBE has no dispersion, so it binds large fragments too weakly. A star marks what is adsorbed. Each fragment is alone in its cell on a clean face, where a film that grows is crowded and rough. Energies are electronic, with no zero-point energy unless they say so. The slab is Hf40N40, with its lowest 40 atoms held, in a cell of 1.03 nm² by 22.5 Å, with a dipole correction. Its k-mesh is 2×2 shifted for structures and 3×3 for energies, which are extrapolated from a Gaussian smearing of 0.2 eV. Each energy had a search for lower electronic states. rev-vdW-DF2's also tested for a magnet, and the other methods have spin only where it found one. Wavenumbers are with the slab held still, so by the reduced mass the stretch of a bond to one of its atoms is too low, by up to about half where that atom is much the lighter. Reactants and products are each at their lowest found, and apart, from runs that aren't among those timed here. Atoms count as bonded within 1.22 times the sum of their covalent radii plus 0.1 Å, and hollows of different stacking aren't told apart.", "search": "The learned potential PET-MAD began 18 scans and 40 guesses with the bonds half made, and refined the lowest, which it also tried at 24 other places. Another learned potential climbed from 32 copies of the lowest tops. DFT tried 1 of the lowest paths, and a lower one may exist. Moves between sites and conformers are taken to be faster than the step. One calculator jumped between all these structures, which is the likely cause of any warning on its trajectory's energy.", "known_errors": ["Against 15 barriers of small molecules on Ru, Rh, Ir and NiAl, derived from measurements (three are those of functionals that match molecular beams, one of them RPBE), the mean absolute error was 0.41 eV (46% of the mean size) in rev-vdW-DF2, 0.50 (55%) in r²SCAN+rVV10, 0.35 (39%) in optB88-vdW and 0.16 (18%) in RPBE. On average rev-vdW-DF2 put the 7 from the gas 0.56 eV (77%) too low, the 5 splittings on the surface 0.29 eV (31%) too low and the 3 recombinations 0.28 eV (22%) too high. In rev-vdW-DF2, 29 differences between them of over 0.2 eV (0.87 on average) were 58% off, and 86% had the right sign. So rev-vdW-DF2 missed our pass mark (0.2 eV and 25%, with differences under 50% off and 85% right in sign). RPBE met it. Trends between faces are barely tested. No measured case had a halogen, a precursor or a large ligand, or was on Mo or a silicide.", "A random 162 steps were searched again on PET-MAD alone, about three times as hard and from another seed. In rev-vdW-DF2 its top was over 0.1 eV lower (about 14% of a typical barrier) in 24, and that much higher in 11. Only 10 of the lower ones were converged saddles that lead to the products, and those were at most 0.5 eV lower.", "As a test of the program alone, VASP made r²SCAN+rVV10 single points on the same structures for 1099 steps of smaller fragments without spin. Its barriers differed from our DFT code's by a mean 0.004 eV (0.6% of their mean size), and by at most 0.03."], "outcome": "The top is a saddle that was converged on DFT's forces, with a negative curvature along its mode. DFT relaxations from its two sides gave the structures before and after it. Those could stop at 0.05 eV/Å, so either may be a shelf and no true minimum.", "top_above_the_reactants_eV": {"rev-vdW-DF2": 1.18, "r²SCAN+rVV10": 1.16, "optB88-vdW": 1.23, "RPBE": 1.26, "range": "0.10 eV, 8% of their mean size (0.07 eV without RPBE)"}, "reaction_energy_eV": {"rev-vdW-DF2": -0.05, "r²SCAN+rVV10": -0.33, "optB88-vdW": -0.21, "RPBE": -0.21, "range": "0.28 eV, 140% of their mean size (0.28 eV without RPBE)", "signs": "agree"}, "rates": {"about": "By transition-state theory, at kT/h over the highest in free energy of the top and the two sides, with no tunnelling, diffusion or count of equivalent paths. Where two fragments meet, a constant is per site, and is to be multiplied by both coverages. The adsorbate's atoms vibrate harmonically on a rigid slab, with imaginary modes and those under 50 cm⁻¹ raised to that, which understates the entropy of what is loosely bound.", "°C": [200, 300, 400], "forward": {"rev-vdW-DF2_zero_point_change_to_the_top_eV": -0.17, "rev-vdW-DF2_prefactor_over_the_top_at_300_°C_per_s": "2.8e+12", "log10_rate_constant_per_s": {"rev-vdW-DF2": [1.7, 3.6, 4.9], "r²SCAN+rVV10": [1.9, 3.8, 5.1], "optB88-vdW": [1.1, 3.1, 4.5], "RPBE": [0.8, 2.9, 4.3], "range": [1.1, 0.9, 0.8], "range_without_RPBE": [0.8, 0.7, 0.6]}}, "backward": {"rev-vdW-DF2_zero_point_change_to_the_top_eV": 0.06, "rev-vdW-DF2_prefactor_over_the_top_at_300_°C_per_s": "1.7e+12", "log10_rate_constant_per_s": {"rev-vdW-DF2": [-1.4, 0.9, 2.6], "r²SCAN+rVV10": [-4.1, -1.3, 0.7], "optB88-vdW": [-3.7, -1.0, 1.0], "RPBE": [-4.0, -1.2, 0.8], "range": [2.7, 2.2, 1.9], "range_without_RPBE": [2.7, 2.2, 1.9]}}}, "in_rev-vdW-DF2": {"apart": {"CH2NH2*": "C to 1 Hf; N to 1 Hf", "CH2NH*": "C to 1 Hf; N to 1 Hf", "H*": "H to 1 Hf"}, "along_the_path": {"before": {"eV_against_the_top_on_the_structures_mesh": -1.19, "parting_N4–H6_Å": 1.03, "bonded": "C to 1 Hf; N to 1 Hf"}, "top": {"eV_against_the_top_on_the_structures_mesh": 0.0, "parting_N4–H6_Å": 1.49, "bonded": "C to 1 Hf; N to 1 Hf; H to 1 Hf and 1 N"}, "after": {"eV_against_the_top_on_the_structures_mesh": -0.03, "parting_N4–H6_Å": 1.78, "bonded": "C to 1 Hf; N to 1 Hf; H to 1 Hf and 1 N"}}, "at_the_top": {"bonds_to_the_slab_Å": {"C1–Hf(s)": [2.36], "N4–Hf(s)": [2.18], "H6–N(s)": [1.17], "H6–Hf(s)": [2.2]}, "own_bonds_Å": {"C1–H2": 1.11, "C1–H3": 1.11, "C1–N4": 1.49, "N4–H5": 1.02}, "bader_charge_e": -0.7, "bader_charges_e": {"C1": -0.12, "H2": -0.05, "H3": -0.05, "N4": -1.21, "H5": 0.32, "H6": 0.42}, "work_function_eV": {"clean": 2.87, "with_it": 3.06}, "d_band_centre_of_the_bonded_atoms_when_clean_eV": 1.44, "largest_move_of_a_slab_atom_Å": 0.21, "wavenumbers_cm-1": "551i 173 218 372 428 495 546 670 899 1022 1102 1184 1228 1399 1430 2820 2873 3344", "structure_Å": "C1 0.00 0.00 2.19; H2 -0.94 -0.42 2.61; H3 0.79 -0.21 2.94; N4 -0.13 1.47 1.98; H5 -0.07 2.02 2.84; H6 0.99 1.40 1.00; Hf(s) 0.27 -0.93 0.04; Hf(s) -0.82 2.21 0.04; N(s) 1.40 1.16 -0.07"}}, "run_times": ["a search for a fragment's poses with the learned potential PET-MAD (86 atoms): 142 s on 16 vCPUs (AMD EPYC).", "a search for a step's saddles with the learned potential PET-MAD (86 atoms): 698 s on 16 vCPUs (AMD EPYC).", "rev-vdW-DF2 search for a saddle and its ends in our DFT code, with the learned potential PET-MAD choosing the steps (86 atoms): 581 s on 16 vCPUs (Intel Xeon).", "rev-vdW-DF2 relaxation of a slab in our DFT code (80 atoms): 41 s on 16 vCPUs (AMD EPYC).", "rev-vdW-DF2 single point on a slab in our DFT code, with a search for lower electronic states, 3 runs (80 to 86 atoms): 29 to 457 s each on 16 vCPUs (AMD EPYC).", "r²SCAN+rVV10 single point on a slab in our DFT code, with a search for lower electronic states, 2 runs (80 to 86 atoms): 271 to 399 s each on 16 vCPUs (AMD EPYC, Intel Xeon).", "optB88-vdW single point on a slab in our DFT code, with a search for lower electronic states, 2 runs (80 to 86 atoms): 164 to 280 s each on 16 vCPUs (Intel Xeon).", "RPBE single point on a slab in our DFT code, with a search for lower electronic states, 2 runs (80 to 86 atoms): 51 to 73 s each on 16 vCPUs (AMD EPYC).", "searches for saddles and their ends with a learned potential, and not DFT (86 atoms): 16 s on one shared H100.", "rev-vdW-DF2 force constants of an adsorbate by finite differences in our DFT code (86 atoms): 733 s on 16 vCPUs (Intel Xeon)."]}